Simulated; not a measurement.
{"material": "amorphous B₀.₆Sc₀.₄O₁.₅ on 4H-SiC", "family": "amorphous insulators on GaN and silicon carbide", "design": {"channel": "4H-SiC", "host": "B", "guest": "Sc", "share": 0.4, "nitrogen": 0}, "what": "one cell of amorphous B₀.₆Sc₀.₄O₁.₅", "formula": "Sc19B29O72", "method": "Quenched from the melt with the learned potential PET-MAD, which also gave the vibrations, and relaxed with its cell in r²SCAN (our DFT code). The gap with vibrations is from one snapshot, so its difference from the gap at rest is noisy. A gap is at Γ. It passes over one filled level for every 20 anions, and up to as many empty ones that are spread over fewer than ten atoms. The optical permittivity is from r²SCAN in VASP.", "check_against_measurements": {"summary": "Barriers for holes were compared with 18 photoemission values from three groups, mostly of simple oxides on GaN. A change of insulator within one group's values was 0.63 eV off, against 1.03 eV for predicting no change, but among the metal oxides alone it was hardly better than predicting no change. Barriers for electrons failed the same check (1.6 eV off, no better than no change), and oxynitrides, the interface's own dipole and the other properties are unchecked.", "properties": {"barrier for holes": {"bar": "missed, with an error in a change of 0.63 eV, where 0.5 was allowed and predicting no change gives 1.03", "least_change_taken_as_resolved": "0.65 eV"}}, "failed": {"barrier for electrons": "an error in a change of 1.63 eV, against a bar of 0.50 and 1.60 for predicting no change"}}, "known_limit": "Against 12 measured cases on GaN and SiC, ten of this method's conduction edges were within about 0.8 eV, as often high as low. MgO's was about 3 eV too low, and that of an oxide of Al and Ti 1.5 eV too high. So a change in the barrier for electrons between insulators was no better than predicting none.", "caveats": ["By our own rule, a cell is partly crystallised if its cations' strongest Bragg peak is over half a perfect crystal's. Glassy ones have 0.15 to 0.4 of it, and some lie between.", "The hybrid's gaps of these glasses can miss those of real films by about 2 eV either way. Silica's is 9.9 eV against a measured 8.9 (Afanas'ev and Stesmans, 2000), and MgO's barriers on GaN are 2.3 eV for holes and 0.1 for electrons, against a measured 1.2 and 2.8 (Supardan and colleagues, 2019)."], "quench_ps": 14.1, "partly_crystallised": false, "density_g_cm3": 2.284, "optical_permittivity_zz": 2.662, "gap_ev": {"r2scan": 4.874, "hse06": 6.228, "dielectric_dependent_pbe0": 8.232, "dielectric_dependent_pbe0_with_vibrations": 7.964}, "cations": {"B": {"anions_around": 3.0, "median_bond_angstrom": 1.368}, "Sc": {"anions_around": 5.737, "median_bond_angstrom": 2.114}}, "largest_force_left_ev_angstrom": 0.034, "structure_from_learned_potential": {"lattice_angstrom": [[11.917, 0.0, 0.0], [0.0, 11.917, 0.0], [0.0, 0.0, 11.917]], "sites_fractional": [["O", 0.5658, 0.5523, 0.7813], ["O", 0.5809, 0.0528, 0.1965], ["O", 0.6993, 0.8652, 0.3484], ["O", 0.0366, 0.2898, 0.5589], ["O", 0.0751, 0.2964, 0.7566], ["B", 0.2947, 0.5958, 0.5705], ["B", 0.5397, 0.2285, 0.4292], ["O", 0.9966, 0.5175, 0.1495], ["O", 0.2081, 0.574, 0.2388], ["Sc", 0.0813, 0.6736, 0.6827], ["O", 0.0276, 0.128, 0.8402], ["O", 0.7203, 0.6551, 0.6947], ["B", 0.5569, 0.849, 0.696], ["O", 0.2763, 0.9128, 0.0194], ["B", 0.3773, 0.894, 0.7804], ["O", 0.1106, 0.7304, 0.1075], ["B", 0.0006, 0.3115, 0.6628], ["O", 0.7655, 0.1702, 0.8661], ["O", 0.2316, 0.6966, 0.5637], ["B", 0.0955, 0.1802, 0.7648], ["B", 0.8117, 0.3835, 0.0479], ["Sc", 0.1101, 0.1454, 0.5276], ["B", 0.6145, 0.6465, 0.7376], ["B", 0.5124, 0.4993, 0.1569], ["B", 0.0431, 0.0702, 0.3271], ["O", 0.4739, 0.9215, 0.7235], ["O", 0.5849, 0.4625, 0.236], ["O", 0.3145, 0.3562, 0.3229], ["B", 0.7728, 0.1427, 0.9748], ["O", 0.6601, 0.3966, 0.6914], ["Sc", 0.6271, 0.8212, 0.0317], ["O", 0.154, 0.1164, 0.6901], ["O", 0.798, 0.4288, 0.4771], ["Sc", 0.2743, 0.6569, 0.1122], ["O", 0.804, 0.15, 0.5517], ["B", 0.187, 0.6236, 0.8656], ["Sc", 0.9234, 0.1899, 0.1789], ["O", 0.5427, 0.736, 0.7386], ["O", 0.9896, 0.0315, 0.2326], ["O", 0.6165, 0.306, 0.4631], ["B", 0.6686, 0.8365, 0.2412], ["B", 0.615, 0.4396, 0.7822], ["Sc", 0.0551, 0.6422, 0.2411], ["Sc", 0.7539, 0.306, 0.5845], ["O", 0.3211, 0.9789, 0.8345], ["Sc", 0.0415, 0.7982, 0.9737], ["O", 0.3336, 0.7889, 0.7838], ["O", 0.8926, 0.3311, 0.6947], ["O", 0.7742, 0.1097, 0.2214], ["O", 0.6061, 0.3885, 0.8834], ["B", 0.8707, 0.0634, 0.5345], ["O", 0.0569, 0.5515, 0.5573], ["Sc", 0.4378, 0.8142, 0.311], ["B", 0.2196, 0.7285, 0.4478], ["Sc", 0.8386, 0.954, 0.2806], ["O", 0.5265, 0.749, 0.4519], ["O", 0.8619, 0.9843, 0.4483], ["O", 0.3867, 0.5819, 0.6285], ["O", 0.7239, 0.8838, 0.9074], ["O", 0.0961, 0.0091, 0.4083], ["B", 0.534, 0.0528, 0.3035], ["B", 0.3729, 0.8603, 0.0576], ["O", 0.4183, 0.5641, 0.1829], ["Sc", 0.6928, 0.7923, 0.5005], ["O", 0.6828, 0.1093, 0.0407], ["O", 0.7399, 0.8754, 0.1583], ["O", 0.1178, 0.7603, 0.412], ["O", 0.9327, 0.8091, 0.3068], ["O", 0.9248, 0.9059, 0.8671], ["O", 0.2136, 0.5839, 0.7614], ["Sc", 0.8858, 0.5601, 0.5139], ["O", 0.247, 0.5109, 0.4993], ["O", 0.3127, 0.712, 0.3821], ["O", 0.6441, 0.8734, 0.6312], ["B", 0.7852, 0.6694, 0.9483], ["B", 0.5558, 0.6389, 0.4467], ["O", 0.054, 0.3215, 0.1702], ["O", 0.6711, 0.6184, 0.4613], ["B", 0.8982, 0.7262, 0.3759], ["O", 0.0882, 0.4546, 0.3906], ["O", 0.8175, 0.6012, 0.8606], ["O", 0.9127, 0.6162, 0.3508], ["O", 0.0308, 0.1846, 0.3447], ["O", 0.8749, 0.3888, 0.9561], ["B", 0.6803, 0.094, 0.1543], ["B", 0.3299, 0.2738, 0.4045], ["O", 0.4925, 0.5478, 0.4207], ["Sc", 0.3413, 0.5294, 0.3327], ["B", 0.9779, 0.4091, 0.1549], ["B", 0.8312, 0.858, 0.9107], ["B", 0.1285, 0.5033, 0.4838], ["O", 0.4681, 0.8519, 0.999], ["O", 0.5733, 0.1352, 0.3743], ["O", 0.3543, 0.801, 0.1571], ["Sc", 0.9048, 0.2584, 0.8603], ["B", 0.8198, 0.6233, 0.7491], ["O", 0.2326, 0.2212, 0.4345], ["O", 0.6991, 0.3894, 0.0581], ["B", 0.6093, 0.4185, 0.9938], ["O", 0.8659, 0.7563, 0.9732], ["O", 0.6864, 0.667, 0.9983], ["O", 0.0842, 0.6773, 0.8679], ["O", 0.2702, 0.6201, 0.9445], ["O", 0.4583, 0.9743, 0.3315], ["B", 0.2463, 0.9364, 0.9108], ["Sc", 0.0334, 0.9735, 0.7547], ["O", 0.8785, 0.1618, 0.0245], ["O", 0.8663, 0.3637, 0.1532], ["O", 0.5749, 0.7816, 0.2103], ["Sc", 0.0072, 0.8804, 0.4886], ["O", 0.4283, 0.2469, 0.452], ["O", 0.9111, 0.617, 0.6837], ["Sc", 0.6449, 0.4562, 0.3886], ["Sc", 0.1389, 0.3195, 0.318], ["Sc", 0.3859, 0.6362, 0.7845], ["O", 0.0519, 0.8354, 0.647], ["O", 0.9696, 0.0399, 0.5975], ["O", 0.5199, 0.4701, 0.0438], ["O", 0.1373, 0.9149, 0.8842], ["O", 0.8672, 0.7492, 0.4873]]}, "structure_after_r2scan": {"lattice_angstrom": [[11.948, 0.031, -0.118], [0.031, 11.8, 0.03], [-0.118, 0.03, 11.961]], "sites_fractional": [["O", 0.5568, 0.5259, 0.7949], ["O", 0.5777, 0.0556, 0.1836], ["O", 0.693, 0.8762, 0.3421], ["O", 0.0151, 0.2972, 0.5599], ["O", 0.0614, 0.3084, 0.7559], ["B", 0.2978, 0.6024, 0.5708], ["B", 0.5315, 0.23, 0.4228], ["O", 0.9851, 0.529, 0.1425], ["O", 0.2014, 0.5712, 0.2392], ["Sc", 0.0844, 0.6781, 0.6814], ["O", 0.024, 0.1363, 0.8395], ["O", 0.7279, 0.6019, 0.7263], ["B", 0.5845, 0.8242, 0.7174], ["O", 0.2792, 0.8922, 0.9982], ["B", 0.4027, 0.8855, 0.7816], ["O", 0.1152, 0.7351, 0.1066], ["B", 0.9837, 0.3205, 0.6636], ["O", 0.769, 0.1662, 0.8598], ["O", 0.2352, 0.704, 0.561], ["B", 0.0874, 0.1916, 0.764], ["B", 0.7948, 0.3825, 0.0496], ["Sc", 0.0997, 0.1589, 0.5263], ["B", 0.6238, 0.6148, 0.7645], ["B", 0.5056, 0.4941, 0.1602], ["B", 0.0389, 0.078, 0.3261], ["O", 0.5064, 0.9049, 0.7375], ["O", 0.582, 0.4629, 0.239], ["O", 0.3157, 0.359, 0.3251], ["B", 0.7734, 0.1415, 0.9692], ["O", 0.6337, 0.3629, 0.7022], ["Sc", 0.636, 0.8132, 0.026], ["O", 0.1463, 0.1307, 0.6886], ["O", 0.7866, 0.4319, 0.4875], ["Sc", 0.2707, 0.6526, 0.1111], ["O", 0.7901, 0.1467, 0.5504], ["B", 0.1947, 0.6272, 0.8619], ["Sc", 0.9165, 0.1979, 0.1797], ["O", 0.5662, 0.7162, 0.7707], ["O", 0.984, 0.0364, 0.2332], ["O", 0.6048, 0.3095, 0.4619], ["B", 0.6647, 0.8399, 0.2367], ["B", 0.5936, 0.4071, 0.7935], ["Sc", 0.0508, 0.6492, 0.2365], ["Sc", 0.7383, 0.3021, 0.5893], ["O", 0.3432, 0.9745, 0.8256], ["Sc", 0.0624, 0.8141, 0.9691], ["O", 0.3518, 0.783, 0.779], ["O", 0.8767, 0.3391, 0.6972], ["O", 0.7699, 0.1121, 0.2152], ["O", 0.5799, 0.3558, 0.8943], ["B", 0.8627, 0.0643, 0.5322], ["O", 0.0601, 0.5555, 0.5564], ["Sc", 0.4371, 0.8181, 0.3038], ["B", 0.2198, 0.7352, 0.4454], ["Sc", 0.8353, 0.9553, 0.2768], ["O", 0.5271, 0.7616, 0.4489], ["O", 0.8558, 0.9832, 0.4471], ["O", 0.3911, 0.5874, 0.6283], ["O", 0.7365, 0.8844, 0.911], ["O", 0.0896, 0.0181, 0.4105], ["B", 0.5303, 0.0595, 0.2886], ["B", 0.3777, 0.8476, 0.0463], ["O", 0.413, 0.561, 0.185], ["Sc", 0.696, 0.8019, 0.4947], ["O", 0.6844, 0.1044, 0.0311], ["O", 0.7374, 0.8761, 0.1551], ["O", 0.1169, 0.7674, 0.4106], ["O", 0.9281, 0.8065, 0.3043], ["O", 0.9349, 0.9127, 0.87], ["O", 0.2177, 0.5835, 0.7591], ["Sc", 0.8859, 0.5583, 0.5181], ["O", 0.2495, 0.5164, 0.5003], ["O", 0.3099, 0.7181, 0.3778], ["O", 0.67, 0.8374, 0.6487], ["B", 0.8166, 0.6777, 0.9594], ["B", 0.5555, 0.65, 0.4479], ["O", 0.0456, 0.3321, 0.1633], ["O", 0.6702, 0.6282, 0.4653], ["B", 0.8983, 0.723, 0.376], ["O", 0.0911, 0.4508, 0.3952], ["O", 0.8652, 0.621, 0.8729], ["O", 0.9156, 0.612, 0.3543], ["O", 0.0288, 0.1948, 0.3382], ["O", 0.8498, 0.3956, 0.9548], ["B", 0.678, 0.0943, 0.1445], ["B", 0.3248, 0.2754, 0.408], ["O", 0.4917, 0.5587, 0.4205], ["Sc", 0.3388, 0.5342, 0.3349], ["B", 0.9679, 0.4192, 0.1492], ["B", 0.8451, 0.8653, 0.9199], ["B", 0.1313, 0.5052, 0.4853], ["O", 0.4745, 0.8403, 0.9932], ["O", 0.568, 0.1468, 0.3552], ["O", 0.3568, 0.7969, 0.1491], ["Sc", 0.8989, 0.2665, 0.8625], ["B", 0.8372, 0.6129, 0.7633], ["O", 0.2239, 0.2323, 0.4379], ["O", 0.6835, 0.3688, 0.0638], ["B", 0.5904, 0.3954, 0.0011], ["O", 0.8859, 0.7724, 0.9931], ["O", 0.714, 0.6642, 0.9975], ["O", 0.0977, 0.6909, 0.8633], ["O", 0.2763, 0.6179, 0.9433], ["O", 0.4552, 0.9808, 0.3178], ["B", 0.2597, 0.9338, 0.891], ["Sc", 0.0308, 0.9826, 0.7488], ["O", 0.8763, 0.1686, 0.0236], ["O", 0.8571, 0.3724, 0.1521], ["O", 0.5748, 0.7791, 0.2065], ["Sc", 0.0056, 0.8832, 0.4866], ["O", 0.4212, 0.236, 0.4522], ["O", 0.9162, 0.6167, 0.684], ["Sc", 0.6397, 0.4616, 0.393], ["Sc", 0.1414, 0.3278, 0.307], ["Sc", 0.393, 0.6262, 0.7876], ["O", 0.0503, 0.8407, 0.6437], ["O", 0.9635, 0.0476, 0.5943], ["O", 0.5074, 0.4578, 0.0489], ["O", 0.1498, 0.9284, 0.8614], ["O", 0.8677, 0.749, 0.4855]]}, "run_times": ["r²SCAN and HSE06 on the channel's crystal in our DFT code (8 atoms): 8 s on 16 vCPUs (Intel Xeon).", "melt, quench and vibrations of the glass with PET-MAD, 6 runs (120 atoms): 2,357 to 3,299 s each on 4 vCPUs (AMD EPYC).", "r²SCAN relaxation of the glass in our DFT code, 6 runs (120 atoms): 150 to 556 s each on 16 vCPUs (AMD EPYC).", "levels of the glass in our DFT code, once with HSE06 and twice with dielectric-dependent PBE0, 6 runs (120 atoms): 279 to 596 s each on 16 vCPUs (AMD EPYC, Intel Xeon).", "melt and quench of the insulator on the channel with PET-MAD, 10 runs (290 atoms): 1,171 to 2,320 s each on 16 vCPUs (AMD EPYC, Intel Xeon).", "r²SCAN relaxation of the stack in our DFT code, 10 runs (386 atoms): 237 to 563 s each on 16 vCPUs (AMD EPYC, Intel Xeon)."]}